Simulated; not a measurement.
{"formula": "Co3RuAl4", "space_group": "P4/mmm", "property": "magnetic moments under pressure", "method": {"name": "r²SCAN, from cells of slightly less and more volume with the shape and atoms relaxed, at 0 K", "program": "dft", "known_error": "In our tests of r²SCAN on three strongly magnetic metals, the net moment's fall with pressure was within 12% of the measured one in two of them, but three times too small in YFe₂, and in 29 crystals whose d ln m/d ln V was 1 or more, another meta-GGA found no magnetic order in half, and typically differed by a factor of two in the rest."}, "notes": ["The remaining notes are on the crystal's structure and ground state.", "r²SCAN puts the magnetic metals Cr, Fe and Co too low in energy beside many of their compounds, so one that has been made can seem unstable, most of all where that element is among its competing phases.", "r²SCAN can give a metal moments that are too large, or that the real one lacks, and can choose the wrong order."], "caution": "The crystal's structure or ground state is in some doubt; see the notes after the results.", "structure": {"cell": {"a": 2.887, "c": 11.433}, "sites": [["Co", "1a", 0, 0, 0], ["Co", "2g", 0, 0, 0.2428], ["Ru", "1b", 0, 0, 0.5], ["Al", "2h", 0.5, 0.5, 0.1227], ["Al", "2h", 0.5, 0.5, 0.3679]], "relaxed_in": "r²SCAN", "starting_structure": "a calculated one from the Alexandria database"}, "values": {"log_moment_slope_with_log_volume": 5.87, "hydrostatic_bulk_modulus_GPa": 180}, "ground_state": {"method": "r²SCAN", "program": "dft", "energy_above_hull_meV_per_atom": 16, "magnetic_order": "antiferromagnetic"}, "notes_on_the_results": {"notes": ["With 2% less and more volume (steps of 0.02 in ln V), and the shape and atoms relaxed, in the same magnetic order, the pressure changes by +3.79 and −3.43 GPa, which is a bulk modulus of 180 GPa. Each 1% of volume changes a by 0.36% and c by 0.28%.", "The integral of the spin density's size, which is 0.27 μB per atom, changes by −11.56% when squeezed and by +11.91% when stretched, so d ln m/d ln V is 5.87.", "The remaining notes are on the crystal's structure and ground state.", "In its magnetic order, a distortion strains the crystal by up to 0.9%, which is averaged out in the structure that is given."]}, "run_times": {"this_property": ["r²SCAN relaxation in a fixed cell, 6 runs (16 atoms, 432 k-points, spin-polarised): from 17 s (1 step) to 43 s (4 steps) on 16 vCPUs (AMD EPYC), summing to 2.7 min."]}}